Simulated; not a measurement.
{"formula": "GeSb2Te4", "space_group": "R-3m", "property": "barrier to an ion's migration", "of": {"ion": "Te", "charge": -2, "mechanism": "vacancy", "path": "the easiest"}, "method": {"name": "r²SCAN+rVV10 in a supercell, on paths from nudged elastic bands in the learned potential PET-MAD", "program": "The DFT code, with UPET 0.3.1 and ASE 3.30 for the paths", "known_error": "For doubly charged ions in crystals without moments we have compared only four barriers with measurements, which plain r²SCAN missed by 0.1 to 0.3 eV, three of them too low."}, "notes": ["The barrier is the least energy, above the lowest form of one isolated vacancy, at which the hops that were found join into an endless path. The energy to make the vacancy, its binding to other defects, and zero-point motion are left out.", "The potential's own values and the size corrections come from structures that the learned potential PET-MAD relaxed and DFT didn't. The potential was trained on r²SCAN, and has no notion of charge.", "Each energy has its own size correction, for the strain between the defect and its periodic copies, which the potential finds in a cell of 224 atoms. The nearest copies lie hardly farther off in the larger cell, so it shows only part of the strain.", "An element's sites are numbered in the order in which the structure lists them.", "Fixed settings of the search for hops, unless a run says otherwise: BFGS relaxes the defect's forms to 0.015 eV/Å or for 150 steps, whichever comes first. A band starts with 5 to 9 images between its ends, and has springs of 1 eV/Å² and the improved tangent. FIRE moves it to 0.3 eV/Å or for 25 steps, and then, with its top image climbing and looser limits for the others, to 0.04 eV/Å or for 80 steps. A band that passes a resting place is split there. A top image that hasn't settled is then moved on its own, by BFGS. A hop is given up if its ends relax to other places, if over 0.12 eV/Å is left on its top image, or if an atom jumps over 2.2 Å between images. In a larger cell BFGS relaxes each form and saddle to 0.01 eV/Å or for 110 steps, with a saddle kept from moving along its band. Any band still running 120 minutes into the search is stopped, and so is any relaxation at 180 minutes.", "Fixed settings of DFT's correction of a hop: it takes up to 10 quasi-Newton steps, which start from the potential's force constants and move no atom over 0.2 Å. They end once the next is predicted to change the energy by under 0.02 eV, or 0.06 after the last that is allowed, and that change is added. A saddle whose first forces reach 0.15 eV/Å (rms) is also tested by a step off it, if any step is left.", "The values leave out spin–orbit coupling.", "The remaining notes are on the crystal's structure and ground state.", "Without spin–orbit coupling, a narrow gap in r²SCAN+rVV10 of a compound of Sb, Te, Hg or Tl can be too wide as well as too narrow.", "With spin–orbit coupling a gap in r²SCAN+rVV10 is usually too narrow, so it needn't be nearer the real one than the gap without."], "caution": "Some of these results are doubtful; see the notes after them.", "structure": {"cell": {"a": 4.26, "c": 41.376}, "sites": [["Ge", "3a", 0, 0, 0], ["Sb", "6c", 0, 0, 0.4224], ["Te", "6c", 0, 0, 0.1302], ["Te", "6c", 0, 0, 0.2928]], "relaxed_in": "r²SCAN+rVV10", "starting_structure": "a calculated one from the Alexandria database"}, "values": {"barrier_eV": 1.14, "path_crosses_the_crystal": "in the ab plane", "hops_calculated_in_DFT": [{"between": "Te1 and Te1", "length_Å": 3.89, "saddle_above_the_lowest_form_eV": 1.14}], "energy_above_the_lowest_form_eV": {"Te1": 0.0, "Te2": 0.17}, "neighbours_of_the_moving_ion": {"at_the_limiting_saddle": "1 Sb at 2.81 Å and 4 Te at 3.49 to 3.79 Å", "nearest_other_atom_there": "Sb at 3.52 Å", "nearest_Sb_when_it_is_on_its_lattice_site": "3 at 2.99 Å"}, "size_correction_in_the_barrier_eV": -0.07, "by_the_learned_potential_alone": {"barrier_eV": 0.92, "energies_along_the_limiting_hop_without_size_correction_eV": [0.0, 0.14, 0.37, 0.67, 0.91, 0.99, 0.78, 0.23, 0.01], "limiting_hop_bows_by_Å": 0.3}}, "ground_state": {"method": "r²SCAN+rVV10", "program": "dft", "energy_above_hull_meV_per_atom": 8, "magnetic_order": "none"}, "notes_on_the_results": {"notes": ["The supercell has 112 atoms and repeats every 16.9 Å, with the crystal's lattice held. The vacancy is made by removing Te²⁻, against a uniform background charge, so no polaron goes with it.", "As the potential relaxes it, without DFT, the vacancy is lowest at Te1. It is 0.14 eV higher at Te2.", "On the potential's vacancy and saddle, r²SCAN+rVV10 found forces of 0.12 eV/Å (rms). Relaxing them in r²SCAN+rVV10 moved atoms by up to 0.14 Å. That took 2 steps for the vacancy and 1 step for the saddle.", "No barrier is given for all three directions, since one candidate hop's saddle wasn't reached or wasn't sought, and the learned potential's rough energy halfway along it leaves open that this hop gives a lower path.", "To the potential this lattice is squeezed, with a mean pressure of 0.9 GPa, which can shift its own values.", "In the supercell the potential has 0.99 eV for the saddle that limits its own easiest path, and on the same structures, with no atom moved, a second potential, PET-OMat, has 1.06 eV.", "The search follows a limited number of forms and hops, and can miss a lower path. Of 8 candidate hops, 7 were followed to a saddle."]}, "run_times": {"this_property": ["The learned potential PET-MAD, relaxations and nudged elastic bands for a vacancy's hops (111 atoms, at least 7 paths, minima and saddles relaxed again with 223 atoms): 23 min on 16 vCPUs (AMD EPYC).", "The learned potential PET-MAD, finite-difference Hessian to precondition DFT's steps, 3 runs (111 atoms): 2.7 to 2.8 min each on 4 vCPUs (AMD EPYC), summing to 8.2 min.", "r²SCAN+rVV10 single point, 7 runs (111 atoms, 1 k-point, charged cell): 59 s to 2.5 min each on 16 vCPUs, summing to 10 min.", "Together these used 9.5 vCPU-hours."]}}